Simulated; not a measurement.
{"formula": "BaTaS3", "space_group": "Pm-3m", "property": "electric field gradients and quadrupole couplings", "method": {"name": "r²SCAN", "program": "dft", "known_error": "In our tests on 74 crystals, 83 quadrupole couplings of various elements lay typically 10% from the measured ones, and within 25% four times in five, though small ones can be far off."}, "notes": ["The gradients are for atoms at rest. Vzz is the tensor's principal value of largest size. A coupling is the size of eQVzz/h, for the isotope's tabulated quadrupole moment Q (Stone, IAEA, INDC(NDS)-0833, 2021).", "Spin–orbit coupling is left out, which can move the gradients at and beside Ta. In our tests it moved some heavy elements' by next to nothing, and Bi's in Bi₂Se₃ by over half."], "structure": {"cell": {"a": 4.86}, "sites": [["Ba", "1a", 0, 0, 0], ["Ta", "1b", 0.5, 0.5, 0.5], ["S", "3c", 0, 0.5, 0.5]], "relaxed_in": "r²SCAN", "starting_structure": "a calculated one from the Alexandria database"}, "values": {"sites": {"Ba": {"Vzz_1e21_V_per_m2": 0.0}, "Ta": {"Vzz_1e21_V_per_m2": 0.0}, "S": {"Vzz_1e21_V_per_m2": 2.91, "asymmetry": 0.0, "Vzz_axis": "along ⟨100⟩ (towards a neighbouring Ta)", "isotope": "33S", "quadrupole_coupling_size_MHz": 4.88, "highest_NQR_line_MHz": 2.44}}}, "ground_state": {"method": "r²SCAN", "program": "dft", "energy_above_hull_meV_per_atom": 77, "magnetic_order": "none"}, "notes_on_the_results": {"notes": ["Among the atoms of S, Vzz lies along 3 different directions.", "By Löwdin's projections, S's p orbital along the axis of Vzz holds 1.49 electrons, and the two across it 1.60 each on average. These counts move charge from anions to cations, so they compare only between sites with like neighbours, and to about 0.03 electron. In our tests an imbalance of under 0.2 electron followed the gradient poorly.", "The remaining notes are on the crystal's structure and ground state.", "Another structure of this formula, a measured one (COD 4343774) in space group P6_3/mmc, lies 63 meV per atom below the crystal."]}, "run_times": {"this_property": ["r²SCAN single point with electric field gradients, 2 runs (5 atoms): 7 s (13×13×13 k-mesh) and 10 s (3,456 k-points) on 4 vCPUs (Intel Xeon).", "r²SCAN single point (5 atoms, 686 k-points): 4 s on 4 vCPUs (AMD EPYC).", "Together these used 84 vCPU-seconds."]}}